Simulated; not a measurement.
{"molecule": "MgEt(NH2)", "what": "The cross section and rate for the ionisation of amido(ethyl)magnesium by electrons, with its polarisability, in the gas", "formula": "C2H7MgN", "ligands": {"Et": "ethyl", "NH2": "amido"}, "about": "Each species is calculated as one molecule in vacuum, in its lowest form found. Molecules are chosen to fill series, and some have never been made.", "series": ["The ions of Mg(NH2)X, in the gas", "The ions of MgEtX, in the gas", "The ions of MgEt₂₋ₙ(NH2)ₙ, in the gas"], "method": {"structure": "The lowest form found of the neutral, a singlet, from starts that the learned potential OrbMol-v2 proposed. It was relaxed in ωB97X-D3(BJ), in PySCF.", "cross_section": "The binary-encounter-Bethe (BEB) model of Kim and Rudd (Phys. Rev. A 50, 3954), a formula with no fitted constant, on the binding and kinetic energies of Hartree–Fock orbitals from PySCF 2.15.1. Those are in def2-TZVP. The level with the largest share (100%) of the orbital that ωB97X-D3(BJ)'s ion lacks is moved to ωB97M-V's vertical ionisation energy, as is any that lies above that, and the others keep Hartree–Fock's energies, which are often too deep. The rates depend strongly on those levels, so they're rougher than the peak. It's the total over all the ions that a collision gives, but leaves out excitation followed by autoionisation. Orbitals of like energies are listed together. Atoms beyond Ne have that basis uncontracted, and SBKJC core potentials, after Huo and Kim (Chem. Phys. Lett. 319, 576). Ionisation from those cores is left out.", "on_G₀W₀'s_levels": "The same sum, on ωB97X-D3(BJ)'s orbitals in that basis, with their binding energies from PySCF's G₀W₀ (density-fitted, by analytic continuation), and with no level moved. Each estimates a band of the photoelectron spectrum, without spin–orbit coupling, though beyond about 20 eV a real band often breaks up into satellites. Levels that DFT puts deeper than 40 eV only keep DFT's energies, and are marked so. A level's make-up is Löwdin's, in the free atoms' orbitals.", "dipole_and_polarisability": "ωB97M-V without its VV10 term, in PySCF, with all electrons in x2c-TZVPPall and diffuse functions. The polarisability is the electronic part alone, from the dipole in small static fields."}, "checks_against_measurements": ["On 13 measured peak cross sections of main-group molecules (etchants, CO2 and halides of Si, Ga, Ge and Sn), BEB on Hartree–Fock's levels is off by a mean of 1.54 Å² (20.6%), and it misses the limits that were set beforehand (20% in values, 50% in their differences, and 85% of those with the right sign). Its mean signed error is -9.8%, and its largest is 3.71 Å². Its differences between related molecules are 38% off, and 10 of the 11 that are clearly not zero have the right sign. On those 13, BEB on G₀W₀'s levels is off by 22.7%, and misses the limits too. On 7 more (alcohols, oxides of nitrogen and C2H2), which are too few to judge, the two are off by 12.5% and 20.6%, or 16.1% and 19.5% with a rough value for SiMe4.", "The rates, and the cross sections away from the peak, aren't checked.", "On 240 measured photoelectron bands up to 20 eV, of 50 small closed-shell molecules with no metal (matched in order), G₀W₀ is off by a mean of 0.24 eV (1.6%) and at most 1.0 eV, which passes the limit of 3% that was set beforehand. On 58 measured first bands of closed shells, many with heavy atoms, G₀W₀ is off by a mean of 0.15 eV (1.3%) and at most 0.5 eV, which passes the limit of 3% that was set beforehand. Radicals' aren't checked.", "On 16 measured polarisabilities (of hydrides, halides, three metallocenes and OsO4), ωB97M-V is off by a mean of 0.31 Å³ (3.6%), which passes the limit of 6% that was set beforehand, as do its trends. It had no case like this one, so this counts as unchecked."], "vertical_ionisation_energy_eV": {"ωB97M-V": 8.64, "PBE0-D3(BJ)": 8.23, "r²SCAN-D4": 7.97, "B2GP-PLYP-D3(BJ)": 8.57, "CCSD(T)": 8.65}, "Hartree–Fock_orbitals_[binding_eV,kinetic_eV,electrons]": [[9.3, 26.0, 2], [9.4, 36.6, 2, "moved to the ionisation energy"], [12.6, 27.2, 2], [13.1, 32.0, 2], [13.3, 35.3, 2], [15.0, 24.7, 2], [15.6, 23.8, 2], [15.9, 34.2, 2], [21.8, 32.8, 2], [26.7, 34.0, 2], [28.6, 48.6, 2], [304.5, 436.0, 4], [421.3, 601.9, 2]], "BEB_cross_section_Å²": {"10 eV": 0.364, "12 eV": 1.08, "15 eV": 2.41, "20 eV": 5.12, "30 eV": 8.62, "50 eV": 11.3, "70 eV": 11.6, "100 eV": 11.1, "200 eV": 8.55, "500 eV": 4.9, "1000 eV": 2.94}, "its_peak": {"eV": 68, "Å²": 11.6}, "BEB_rate_coefficient_for_Maxwellian_electrons_m³_per_s": {"kT = 2 eV": {"value": 5.3e-16, "with_the_methods'_highest_and_lowest_ionisation_energies": [5.3e-16, 6.9e-16]}, "kT = 3 eV": {"value": 3.5e-15, "with_the_methods'_highest_and_lowest_ionisation_energies": [3.5e-15, 4.1e-15]}, "kT = 5 eV": {"value": 2e-14, "with_the_methods'_highest_and_lowest_ionisation_energies": [2e-14, 2.2e-14]}, "kT = 10 eV": {"value": 9e-14, "with_the_methods'_highest_and_lowest_ionisation_energies": [9e-14, 9.5e-14]}}, "on_G₀W₀'s_levels": {"G₀W₀_levels_[binding_eV,kinetic_eV,electrons,make-up]": [[8.8, 37.3, 2, "98% N 2p"], [8.9, 27.1, 2, "71% C 2p"], [12.1, 27.8, 2, "51% C 2p, 47% H 1s"], [12.4, 32.4, 2, "68% C 2p"], [12.4, 35.8, 2, "66% N 2p"], [14.2, 25.0, 2, "66% C 2p, 29% H 1s"], [14.8, 24.2, 2, "64% C 2p, 32% H 1s"], [15.1, 34.9, 2, "64% N 2p, 34% H 1s"], [19.5, 33.7, 2, "39% C 2s, 37% H 1s"], [23.4, 34.8, 2, "61% C 2s, 31% H 1s"], [24.9, 49.4, 2, "63% N 2s, 32% H 1s"], [278.6, 435.5, 4, "99% C 1s", "DFT's"], [390.1, 601.5, 2, "100% N 1s", "DFT's"]], "BEB_cross_section_Å²": {"10 eV": 0.409, "12 eV": 1.13, "15 eV": 2.77, "20 eV": 5.72, "30 eV": 9.53, "50 eV": 12.2, "70 eV": 12.6, "100 eV": 11.9, "200 eV": 9.15, "500 eV": 5.23, "1000 eV": 3.13}, "its_peak": {"eV": 66, "Å²": 12.6}, "BEB_rate_coefficient_for_Maxwellian_electrons_m³_per_s": {"kT = 2 eV": 5.9e-16, "kT = 3 eV": 4e-15, "kT = 5 eV": 2.2e-14, "kT = 10 eV": 1e-13}, "agreement": "Its first level, at 8.76 eV, is 1% above ωB97M-V's vertical ionisation energy. Its peak is 8% above that on Hartree–Fock's levels, and its rate at kT = 3 eV is 12% above theirs."}, "in_ωB97M-V": {"dipole_moment_D": 0.19, "mean_polarisability_Å³": 9.43}, "atoms_in_ωB97X-D3(BJ)_Å": "Mg 0.000 0.000 0.000; C 1.760 1.894 -1.682; C 1.302 1.618 -0.239; H 2.445 2.747 -1.751; H 2.282 1.034 -2.115; H 0.915 2.113 -2.343; H 0.826 2.519 0.169; H 2.184 1.456 0.396; N -1.179 -1.471 0.211; H -0.977 -2.342 0.681; H -2.129 -1.534 -0.124", "run_times": ["ωB97X-D3(BJ) relaxations of a neutral species, with its vibrations, and its single points in four functionals and with spin–orbit coupling, and its ions at that structure, its Hartree–Fock orbitals and its dipole in small fields, in PySCF (11 atoms): 443 s on 4 vCPUs (AMD EPYC).", "ωB97X-D3(BJ) single points of a neutral and its cation, with the neutral's Hartree–Fock orbitals and G0W0 levels, in PySCF (11 atoms): 25 s on 4 vCPUs (AMD EPYC)."]}